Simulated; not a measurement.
{"title": "The residual resistivity of TiN (rock salt) with S on sites of N, 12.0 for each 100 of all its sites, which is 24% of its N sites", "composition, at.%": {"Ti": 50.0, "N": 38.0, "S": 12.0}, "the perfect crystal": "TiN (rock salt), Fm-3m (225)", "series": ["The residual resistivity of TiN (rock salt) with S on sites of N", "The residual resistivity of TiN (rock salt) with defects, about 12 for each 100 of all the crystal's sites", "The residual resistivity of nitrides with S on sites of N, about 12 for each 100 of all the crystal's sites"], "method": "The Kubo–Greenwood formula, summed by our own script on the levels and velocities of plane-wave PAW DFT in VASP 6.6.1, in r²SCAN, PBEsol and LDA, all on structures that PBEsol relaxed at 520 eV on 2×2×2 k-points. Each method has one self-consistent run on each cell, on 8 other inequivalent k-points, at 400 eV, with a Gaussian smearing of 0.1 eV and the PBE PAW datasets N, S and Ti_pv. The runs have no spin, and no moments were tried. A periodic cell conducts perfectly by itself, so each one's conductivity, as a mean over directions, was summed with an added scattering rate η of 0.1 to 0.5 eV (a Lorentzian's half width), and fitted to 1/(ρ + aη) + cη. The result is the cells' mean ρ, and the extrapolation is our own. The atoms are at rest, so it leaves out phonons, as well as grain boundaries, surfaces, spin–orbit coupling and localisation beyond the cell.", "structures found by": "Three supercells of different shapes each had 104 Ti and 104 N sites. In each, 25 random N atoms were replaced by S. Each cell was shaken and relaxed on the learned potential PET-MAD, and PBEsol then relaxed its atoms and its cell. The disorder is frozen in, and wasn't annealed. We didn't calculate whether the crystal would hold so much, or would hold it in this form, so a real film may instead have other defects, clusters or a second phase.", "our tests": "We compared about 680 of our results with about 3 defects for each 100 sites, in PBEsol, with the dilute limit by another method and program, which they needn't match exactly. In hosts with ample carriers, about 530 defects with no spin gave a median of 0.99 times that limit, with four fifths between 0.78 and 1.22 times, and all between 0.3 and 2.5. Another 70 weak scatterers, whose limit is under 5 µΩ·cm, gave 0.8 to 2.3 times, and 34 that were run with spin 0.2 to 1.9. In semimetals and other hosts with few carriers, 46 gave 0.1 to 3.3 times. That leaves out the cases that we call unresolved and ten whose guests lay in another place, and no larger amount was compared. The functionals share these errors, so their spread is no bound on them.", "lab check": "This method narrowly passed its lab check on crystals. r²SCAN (or PBEsol, for three with moments) was off by a factor of 1.32 on average, where our limit for passing is 1.35, against the measured residual resistivities of 21 crystals with 2 to 26% of vacancies or solutes. It gave 0.6 to 1.3 times the measured value, but 3.5 times for one nitride whose perfect crystal is unstable. It put in the right order all ten pairs that differ only in amount, and whose measured values differ by over 20%. None had interstitials or exchanged atoms, and none was of NiAl, TiN, Ru, Mo, Rh or Ir.", "results": {"r²SCAN": {"the residual resistivity, in µΩ·cm": 91.5, "the same from each cell alone, µΩ·cm": [86.2, 101, 87.1], "the same from η of 0.2 to 0.6 eV, µΩ·cm": 92.2, "the same for the perfect crystal, which should give zero, µΩ·cm": 0.2, "states at the Fermi level, per eV and atom": 0.46, "the perfect crystal's states there": 0.41}, "PBEsol": {"the residual resistivity, in µΩ·cm": 88.0, "the same from each cell alone, µΩ·cm": [82.8, 97.5, 83.9], "the same from η of 0.2 to 0.6 eV, µΩ·cm": 88.8, "the same for the perfect crystal, which should give zero, µΩ·cm": 0.2, "states at the Fermi level, per eV and atom": 0.48, "the perfect crystal's states there": 0.42}, "LDA": {"the residual resistivity, in µΩ·cm": 88.5, "the same from each cell alone, µΩ·cm": [83.4, 97.7, 84.4], "the same from η of 0.2 to 0.6 eV, µΩ·cm": 89.3, "the same for the perfect crystal, which should give zero, µΩ·cm": 0.2, "states at the Fermi level, per eV and atom": 0.48, "the perfect crystal's states there": 0.42}}, "the methods' range, as % of their mean": 4, "the resistivity over the number of defects for each 100 of all the sites, µΩ·cm": {"r²SCAN": 7.6, "PBEsol": 7.3, "LDA": 7.4}, "each element's rough share of the states at the Fermi level within the atoms' spheres, in r²SCAN, %": {"Ti": 92, "N": 6, "S": 2}, "the relaxed cells, in PBEsol": {"density, g/cm³": 5.15, "the perfect crystal's density, g/cm³": 5.51, "swelling over the perfect crystal with as many sites, % by volume (unsure by 0.5 points or more)": 14.4, "the largest principal strain of any cell against the perfect crystal, at equal volumes, % (unsure by up to 2 points)": 0.8, "rms move of the atoms from their sites, Å": 0.22, "shortest and typical distance from an atom of the first element to the nearest of the second, Å": {"S–S": [2.82, 2.95], "S–N": [2.88, 3.04], "S–Ti": [2.23, 2.3], "N–N": [2.9, 3.0], "N–Ti": [1.94, 2.02], "Ti–Ti": [2.55, 2.8]}}, "the first cell": {"vectors, Å": [[6.627, -8.799, 6.608], [-10.989, -6.6, -0.058], [4.36, -6.637, -11.006]], "atoms, Å": [["N", -2.22, -17.59, -4.73], ["N", -2.17, -8.81, -8.89], ["N", 6.59, -15.48, -2.15], ["N", 2.23, -11.08, -6.61], ["N", 4.37, -8.9, -6.62], ["N", -4.38, -13.23, -6.55], ["N", 2.2, -13.32, -4.43], ["N", 4.36, -11.11, -4.5], ["N", -4.43, -15.44, -4.48], ["N", 2.36, -15.51, -2.2], ["N", 4.4, -13.29, -2.3], ["N", -4.33, -8.84, -6.63], ["N", 4.43, -15.53, -0.02], ["N", 6.59, -13.39, -0.1], ["N", -2.2, -10.96, -6.66], ["N", 0.01, -8.88, -6.62], ["N", 2.2, -6.75, -6.5], ["N", -6.58, -11.1, -6.67], ["N", -2.2, -13.26, -4.4], ["N", -0.01, -11.02, -4.43], ["N", -4.39, -11.0, -4.46], ["N", 2.12, -11.13, -2.32], ["N", 4.39, -8.84, -2.16], ["N", -4.45, -13.16, -2.22], ["N", 0.03, -15.44, 0.15], ["N", 2.16, -13.35, -0.08], ["N", -4.39, -15.23, 0.02], ["N", -4.42, -6.67, -4.44], ["N", -2.2, -15.34, 2.2], ["N", -0.07, -6.71, -4.41], ["N", 2.23, -4.39, -4.39], ["N", -6.62, -8.76, -4.36], ["N", -2.18, -10.94, -2.22], ["N", 2.21, -6.61, -2.11], ["N", -2.2, -13.13, -0.01], ["N", -0.06, -11.03, -0.02], ["N", 2.22, -8.69, 0.12], ["N", 4.4, -6.53, 0.12], ["N", -4.39, -11.06, -0.05], ["N", -0.06, -13.19, 2.21], ["N", 4.41, -8.59, 2.22], ["N", -4.37, -13.14, 2.15], ["N", -6.64, -6.51, -2.35], ["N", 2.1, -13.19, 4.23], ["N", 4.42, -10.92, 4.54], ["N", -4.38, -15.23, 4.34], ["N", -4.46, -8.79, -2.29], ["N", -2.24, -6.61, -2.17], ["N", -8.79, -8.74, -2.21], ["N", -2.14, -8.8, 0.06], ["N", 0.09, -6.62, 0.06], ["N", 2.19, -4.46, 0.0], ["N", -6.65, -8.83, -0.16], ["N", -2.21, -10.99, 2.17], ["N", 0.07, -8.79, 2.23], ["N", 2.21, -6.53, 2.2], ["N", -6.61, -11.03, 2.13], ["N", -2.19, -13.15, 4.34], ["N", 0.0, -10.98, 4.34], ["N", 2.18, -8.7, 4.34], ["N", 4.4, -6.55, 4.29], ["N", -4.33, -11.01, 4.25], ["N", -6.67, -4.33, -0.14], ["N", -0.02, -19.83, -4.54], ["N", -2.13, -4.48, 0.04], ["N", 0.05, -2.25, 0.06], ["N", -2.01, -6.61, 2.24], ["N", 0.07, -4.43, 2.23], ["N", -4.51, -15.48, -8.9], ["N", 2.31, -15.44, -6.64], ["N", 4.41, -13.23, -6.64], ["N", 6.56, -11.05, -6.72], ["N", 2.16, -17.59, -4.49], ["N", 4.38, -15.42, -4.47], ["N", 6.55, -13.17, -4.52], ["N", 2.24, -8.93, -8.81], ["N", 4.34, -6.75, -8.8], ["N", -4.42, -11.07, -8.84], ["N", 0.08, -13.23, -6.55], ["S", 8.81, -13.29, -2.26], ["S", -0.01, -17.77, -2.27], ["S", -0.03, -15.47, -4.28], ["S", 6.48, -11.07, -2.27], ["S", -2.11, -15.38, -2.18], ["S", -2.15, -17.63, -0.16], ["S", 2.27, -8.86, -4.27], ["S", 4.36, -6.65, -4.31], ["S", -0.04, -13.37, -2.24], ["S", 4.26, -11.04, 0.05], ["S", 4.4, -13.03, 2.16], ["S", 6.65, -11.05, 2.27], ["S", -2.26, -8.87, -4.34], ["S", 0.04, -8.82, -2.22], ["S", -6.55, -11.0, -2.31], ["S", 2.21, -10.98, 2.02], ["S", -0.16, -4.23, -2.3], ["S", 6.63, -17.53, -4.33], ["S", 8.63, -15.48, -4.32], ["S", -4.32, -6.69, 0.09], ["S", -8.78, -6.63, 0.03], ["S", -4.46, -8.78, 2.1], ["S", -2.13, -15.35, -6.84], ["S", -2.14, -13.25, -8.87], ["S", -0.03, -11.01, -8.91], ["Ti", 6.51, -13.2, -6.68], ["Ti", 2.18, -19.65, -4.53], ["Ti", 4.23, -17.69, -4.52], ["Ti", 6.31, -15.17, -4.67], ["Ti", 8.77, -13.07, -4.69], ["Ti", 0.4, -13.23, -8.46], ["Ti", 2.4, -11.03, -8.78], ["Ti", 4.42, -8.84, -8.8], ["Ti", -2.27, -17.76, -6.74], ["Ti", 0.33, -15.47, -6.61], ["Ti", 2.32, -13.23, -6.55], ["Ti", 4.38, -11.06, -6.62], ["Ti", 0.0, -17.83, -4.76], ["Ti", 2.4, -15.44, -4.44], ["Ti", 4.38, -13.2, -4.47], ["Ti", 6.58, -11.11, -4.68], ["Ti", -6.38, -11.31, -8.67], ["Ti", 2.36, -17.64, -2.3], ["Ti", 4.39, -15.53, -2.19], ["Ti", 6.41, -13.53, -2.08], ["Ti", -4.58, -13.3, -8.57], ["Ti", -2.47, -10.84, -8.91], ["Ti", 0.04, -8.65, -8.56], ["Ti", 2.27, -6.89, -8.55], ["Ti", -4.57, -15.48, -6.68], ["Ti", -2.26, -12.97, -6.45], ["Ti", 0.06, -11.05, -6.48], ["Ti", 2.26, -8.9, -6.71], ["Ti", 4.42, -6.74, -6.7], ["Ti", -2.48, -15.4, -4.54], ["Ti", -0.07, -13.06, -4.62], ["Ti", 2.16, -11.27, -4.43], ["Ti", 4.63, -9.09, -4.51], ["Ti", -2.3, -17.61, -2.77], ["Ti", 0.41, -15.55, -1.81], ["Ti", 2.39, -13.35, -2.29], ["Ti", 4.15, -11.03, -2.43], ["Ti", 0.26, -17.61, 0.14], ["Ti", 2.28, -15.45, 0.05], ["Ti", 4.37, -13.51, -0.21], ["Ti", 6.54, -10.63, 0.01], ["Ti", -4.38, -11.0, -6.6], ["Ti", -2.27, -8.86, -6.77], ["Ti", -0.04, -6.72, -6.58], ["Ti", 2.21, -4.7, -6.45], ["Ti", -4.26, -13.12, -4.49], ["Ti", -2.17, -11.19, -4.48], ["Ti", 0.01, -8.9, -4.67], ["Ti", 1.95, -6.49, -4.39], ["Ti", -4.58, -15.24, -2.13], ["Ti", -2.4, -13.0, -2.29], ["Ti", -0.08, -11.1, -2.25], ["Ti", 2.42, -8.61, -1.85], ["Ti", 4.42, -6.76, -1.9], ["Ti", -2.21, -15.16, 0.23], ["Ti", -0.05, -13.24, 0.16], ["Ti", 1.9, -11.36, -0.33], ["Ti", 4.41, -8.58, 0.1], ["Ti", -8.6, -8.81, -4.25], ["Ti", 0.0, -15.43, 2.18], ["Ti", 1.99, -13.42, 2.16], ["Ti", 4.42, -10.59, 2.58], ["Ti", -6.6, -10.83, -4.7], ["Ti", -4.61, -8.81, -4.39], ["Ti", -2.13, -6.58, -4.36], ["Ti", 0.15, -4.68, -4.72], ["Ti", -4.19, -11.01, -2.28], ["Ti", -2.38, -8.75, -1.92], ["Ti", -0.02, -6.54, -2.11], ["Ti", 2.13, -4.54, -2.19], ["Ti", -4.37, -13.15, -0.03], ["Ti", -2.14, -11.04, 0.0], ["Ti", 0.08, -8.76, 0.2], ["Ti", 2.17, -6.51, 0.05], ["Ti", -4.42, -15.17, 2.17], ["Ti", -2.17, -13.13, 2.19], ["Ti", -0.18, -10.96, 2.2], ["Ti", 2.25, -8.57, 2.24], ["Ti", 4.4, -6.53, 2.2], ["Ti", -2.21, -15.3, 4.19], ["Ti", -0.01, -13.17, 4.3], ["Ti", 2.12, -10.97, 4.36], ["Ti", 4.43, -8.64, 4.31], ["Ti", -6.62, -8.57, -2.18], ["Ti", -4.42, -6.59, -2.38], ["Ti", -2.49, -4.54, -2.05], ["Ti", 0.03, -1.84, -1.98], ["Ti", -6.65, -11.06, 0.08], ["Ti", -4.51, -9.09, -0.26], ["Ti", -1.95, -6.53, -0.03], ["Ti", 0.07, -4.48, 0.14], ["Ti", -4.28, -11.13, 2.19], ["Ti", -2.03, -8.81, 2.12], ["Ti", 0.01, -6.62, 2.21], ["Ti", 2.15, -4.44, 2.19], ["Ti", -4.34, -13.18, 4.29], ["Ti", -2.12, -11.0, 4.34], ["Ti", -0.02, -8.79, 4.3], ["Ti", -8.86, -9.06, -0.15], ["Ti", -6.55, -6.39, -0.33], ["Ti", -4.56, -4.39, -0.34], ["Ti", -1.96, -2.48, -0.07], ["Ti", -0.07, -21.85, -4.52], ["Ti", -6.91, -9.04, 1.8]]}, "run_times": ["relaxations with the learned potential PET-MAD, and not DFT, 4 runs (208 atoms): 31 to 52 s each on 4 vCPUs (AMD EPYC).", "PBEsol relaxation, in VASP, 4 runs (208 atoms): 1,105 to 7,205 s each on 32 vCPUs (AMD EPYC, Intel Xeon).", "r²SCAN single point with optical matrix elements, in VASP, 6 runs (208 atoms): 2,061 to 4,655 s each on 32 vCPUs (AMD EPYC).", "PBEsol single point with optical matrix elements, in VASP, 6 runs (208 atoms): 1,617 to 2,740 s each on 32 vCPUs (AMD EPYC, Intel Xeon).", "LDA single point with optical matrix elements, in VASP, 6 runs (208 atoms): 1,536 to 3,356 s each on 32 vCPUs (AMD EPYC)."]}